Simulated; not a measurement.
{"material": "amorphous SiO₂/largely crystalline HfO₂ with an oxide layer of Li, at 3.6×10¹⁴ cations/cm²", "family": "thinner and thicker dipole layers between amorphous silica and largely crystalline hafnia", "design": {"dopant": "Li", "codopant": null, "share": 50, "cations": 4}, "added_cations_1e14_per_cm2": {"Li": 3.63}, "method": "Learned potentials made this structure. NEP89 quenched the two films, and PET-MAD relaxed them, and then, with every mass set to 25 u, melted the middle of the stack at 5000 K, held it at 3200 K for 4.5 ps, cooled it to 1400 K in 9 ps and then to 100 K, and relaxed it. r²SCAN at 500 eV (PAW, Γ point, dipole correction) then relaxed it for up to 12 steps, towards 0.12 eV/Å. Atoms tagged 0 stayed where the potentials put them, and those tagged 2 moved as one body. The undoped stacks' and crystalline oxides' values were calculated beforehand in the DFT code, with the same PAW files. A threshold shift is the vacuum step of a blank, which is the same stack with a layer of HfO₂, less this stack's. The blank's layer has as many cations as this one. What HSE06 adds to the blank is taken from a blank with eight. No cell was tested for whether bonds still join the silica to the hafnia.", "check_against_measurements": "At this dose the method failed its check. With La, Al and Y, mean shifts from the blank were 0.165 V off, where predicting no shift gives 0.166, though the three came out in the measured order. From the stack with no layer, which wasn't the check's zero, they were 0.05 V off. The measured values were interpolated or scaled from other doses, and the other elements and quantities are unchecked at this one. No measured shift was compared for Li.", "limits": "There is no silicon channel, gate metal or fixed charge, and the layer was put at the interface by hand. The potentials have no explicit long-range electrostatics. PET-MAD's energies favour large dipoles more than r²SCAN's do, so it probably exaggerates differences between layers. The slab's free faces can set its gap. The melt's height is fixed by an assumed volume for each oxide, which the added thickness mostly repeats.", "note": "This is one small glass. Its step scatters from glass to glass by 0.6 to 1.2 V, depending on the layer, so only the mean of many is a prediction. A state's shares are as the DFT code divides it among the atoms, and another division would give other shares.", "zero_of_the_shifts": "The blank only adds HfO₂ to HfO₂, which should shift nothing, yet its vacuum step lies 0.21 ± 0.05 V from that of the stack with no layer, for an unknown cause. So the zero of these shifts is unsure by about that much, and those from the blank were mostly more negative than the measured ones.", "threshold_shift_of_all_cells_V": {"mean": -0.721, "standard_error": 0.085, "cells": 127, "mean_from_the_stack_with_no_layer": -0.509}, "r2SCAN": {"vacuum_step_hafnia_less_silica_eV": 0.43, "slab_gap_eV": 3.82, "highest_filled_state_shares": {"O": 0.96, "Si": 0.0, "Hf": 0.04, "Li": 0.0}, "lowest_empty_state_shares": {"O": 0.68, "Si": 0.27, "Hf": 0.03, "Li": 0.02}, "threshold_shift_V": -2.905, "largest_force_left_eV_per_angstrom": 0.039, "dopants": {"Li": {"effective_coordination_number": 3.55, "oxygen_bond_angstrom": 2.004, "share_of_its_oxygens_on_Si": 0.5, "share_of_its_oxygens_on_Hf": 0.57}}, "Si_O_Si_bridges": 43, "oxygens_on_one_Si": 10, "O_O_bonds": 0}, "structure_from_the_learned_potentials": {"cell_angstrom": [10.5, 10.5, 27.0], "elements": "O O O O O O Si Si Si O O O Si O Si Si Si Si O O O O O Si O O O Si O O Si O O O Si O O O Si O O Si O O O O O Si Si O Si O O O O O Si O O Si O Si O Si Si Si O O Si O O O O Hf Hf O Hf Hf O O Hf O O O Hf O O O O O O O Hf O Hf O O O O O Hf Hf O O O Hf Hf Hf O Hf O Hf O O O Hf O Hf O O O O O Hf O O O O O Hf O O Hf O Hf O O O Hf O O Hf Hf O Li Li O Li O Li", "tags": "110011000000110100011000011101011011011011000001000010111000010101010111122221121222212121222121212221222112111121121212212111122212111111112212111111", "positions_angstrom": [[0.633, 6.733, 11.402], [3.064, 6.21, 10.833], [2.245, 6.961, 6.0], [9.739, 0.756, 5.213], [0.234, 1.664, 10.794], [6.652, 9.913, 10.272], [4.377, 3.445, 6.781], [8.325, 4.834, 6.561], [2.793, 5.748, 6.928], [3.972, 4.904, 6.149], [1.731, 2.239, 8.851], [9.006, 8.667, 5.541], [2.929, 2.686, 15.254], [4.545, 9.766, 12.634], [6.05, 4.673, 8.789], [7.562, 10.498, 11.52], [5.438, 9.182, 6.617], [8.047, 7.608, 6.338], [8.058, 1.578, 6.984], [2.51, 2.889, 11.394], [4.645, 8.104, 10.353], [2.16, 9.079, 7.75], [0.265, 2.458, 6.79], [9.608, 6.411, 8.572], [4.755, 3.789, 8.341], [6.785, 3.854, 9.998], [2.463, 8.692, 11.444], [0.084, 0.064, 11.073], [3.973, 8.956, 5.942], [7.316, 3.884, 12.676], [6.451, 1.424, 6.861], [7.312, 1.592, 11.45], [3.846, 4.768, 12.878], [10.213, 9.863, 7.42], [10.379, 5.335, 11.066], [0.691, 4.274, 10.121], [1.187, 9.284, 5.343], [5.574, 6.09, 9.42], [3.713, 3.27, 12.396], [9.506, 5.06, 7.674], [9.22, 5.973, 10.072], [2.118, 7.145, 11.832], [5.422, 9.258, 8.26], [1.712, 4.614, 7.4], [3.032, 2.526, 6.667], [6.487, 8.022, 6.211], [5.645, 2.652, 6.149], [4.067, 6.716, 9.687], [9.346, 2.083, 6.124], [3.34, 6.514, 8.24], [2.411, 8.58, 6.214], [6.914, 4.845, 7.408], [7.234, 9.721, 12.875], [8.411, 7.38, 7.947], [0.661, 9.653, 9.833], [9.035, 10.153, 11.029], [1.299, 2.78, 10.325], [0.404, 7.352, 8.343], [8.251, 6.157, 5.624], [1.647, 2.975, 7.422], [6.047, 0.08, 6.058], [3.925, 9.328, 11.224], [5.942, 1.275, 8.394], [6.678, 3.096, 11.463], [10.173, 9.781, 5.799], [5.494, 0.011, 9.298], [8.738, 3.546, 5.64], [4.124, 0.1, 10.172], [0.667, 8.96, 8.364], [5.089, 2.719, 11.725], [0.585, 10.412, 12.611], [3.612, 2.36, 13.766], [10.052, 4.533, 12.381], [1.988, 4.451, 20.255], [8.986, 4.445, 20.261], [0.237, 0.31, 19.963], [0.242, 7.035, 21.356], [5.319, 0.757, 16.636], [0.018, 9.817, 15.738], [7.24, 5.56, 19.976], [0.138, 8.804, 17.422], [7.24, 0.311, 19.97], [5.491, 5.891, 21.787], [0.221, 3.031, 19.772], [3.738, 1.782, 21.356], [4.345, 9.494, 15.797], [1.987, 0.642, 21.773], [7.519, 4.028, 15.511], [5.485, 3.079, 21.74], [2.011, 9.335, 18.033], [1.997, 8.335, 21.719], [3.756, 8.284, 19.768], [0.233, 1.783, 21.355], [2.246, 6.972, 13.419], [3.747, 7.037, 21.355], [9.128, 4.271, 18.107], [8.992, 8.332, 21.733], [8.52, 6.093, 14.13], [1.993, 5.895, 21.779], [1.98, 3.081, 21.722], [5.492, 9.696, 20.251], [3.776, 8.474, 17.443], [8.988, 0.637, 21.781], [3.741, 0.311, 19.961], [5.497, 8.333, 21.731], [5.79, 9.175, 14.203], [8.945, 4.061, 13.971], [5.491, 4.446, 20.264], [2.846, 4.293, 15.532], [3.944, 5.273, 17.372], [2.057, 4.74, 18.067], [3.689, 5.988, 14.425], [5.483, 0.636, 21.779], [5.532, 9.65, 18.046], [5.131, 7.018, 17.868], [7.236, 1.783, 21.363], [10.419, 4.56, 15.378], [8.988, 9.696, 20.254], [3.848, 2.026, 16.414], [8.995, 5.889, 21.785], [3.746, 3.032, 19.774], [0.086, 6.954, 16.815], [3.744, 5.559, 19.971], [7.279, 3.765, 17.485], [6.012, 0.671, 14.791], [5.489, 4.29, 18.17], [5.334, 7.156, 13.995], [8.979, 3.08, 21.739], [7.234, 3.03, 19.778], [1.99, 9.7, 20.248], [8.793, 9.172, 18.055], [0.238, 5.557, 19.97], [7.043, 7.99, 17.724], [1.515, 1.923, 15.156], [0.176, 0.728, 14.392], [5.146, 5.218, 15.698], [9.181, 1.973, 14.277], [7.542, 6.173, 17.118], [0.25, 5.031, 17.213], [3.089, 6.903, 16.335], [0.236, 8.282, 19.77], [7.244, 7.036, 21.362], [6.905, 6.191, 15.198], [7.246, 8.281, 19.773], [7.487, 1.852, 15.155], [5.011, 1.164, 13.191], [6.962, 8.296, 15.701], [6.561, 7.976, 9.531], [6.906, 1.86, 17.069], [10.328, 6.502, 14.688]]}, "structure_after_r2SCAN": {"cell_angstrom": [10.5, 10.5, 27.0], "elements": "O O O O O O Si Si Si O O O Si O Si Si Si Si O O O O O Si O O O Si O O Si O O O Si O O O Si O O Si O O O O O Si Si O Si O O O O O Si O O Si O Si O Si Si Si O O Si O O O O Hf Hf O Hf Hf O O Hf O O O Hf O O O O O O O Hf O Hf O O O O O Hf Hf O O O Hf Hf Hf O Hf O Hf O O O Hf O Hf O O O O O Hf O O O O O Hf O O Hf O Hf O O O Hf O O Hf Hf O Li Li O Li O Li", "tags": "110011000000110100011000011101011011011011000001000010111000010101010111122221121222212121222121212221222112111121121212212111122212111111112212111111", "positions_angstrom": [[0.613, 6.704, 11.392], [3.043, 6.193, 10.8], [2.245, 6.961, 6.0], [9.739, 0.756, 5.213], [0.188, 1.676, 10.757], [6.637, 9.917, 10.254], [4.377, 3.445, 6.781], [8.325, 4.834, 6.561], [2.793, 5.748, 6.928], [3.972, 4.904, 6.149], [1.731, 2.239, 8.851], [9.006, 8.667, 5.541], [2.925, 2.632, 15.167], [4.516, 9.749, 12.582], [6.05, 4.673, 8.789], [7.574, 10.489, 11.486], [5.438, 9.182, 6.617], [8.047, 7.608, 6.338], [8.058, 1.578, 6.984], [2.501, 2.852, 11.354], [4.645, 8.089, 10.347], [2.16, 9.079, 7.75], [0.265, 2.458, 6.79], [9.608, 6.411, 8.572], [4.755, 3.789, 8.341], [6.8, 3.845, 9.97], [2.432, 8.67, 11.368], [0.072, 0.073, 11.039], [3.973, 8.956, 5.942], [7.294, 3.867, 12.64], [6.451, 1.424, 6.861], [7.363, 1.586, 11.394], [3.874, 4.724, 12.769], [10.213, 9.863, 7.42], [10.369, 5.307, 11.042], [0.698, 4.28, 10.073], [1.187, 9.284, 5.343], [5.573, 6.086, 9.414], [3.732, 3.218, 12.327], [9.506, 5.06, 7.674], [9.209, 5.965, 10.062], [2.099, 7.132, 11.794], [5.422, 9.258, 8.26], [1.712, 4.614, 7.4], [3.032, 2.526, 6.667], [6.487, 8.022, 6.211], [5.645, 2.652, 6.149], [4.066, 6.704, 9.684], [9.346, 2.083, 6.124], [3.34, 6.514, 8.24], [2.411, 8.58, 6.214], [6.914, 4.845, 7.408], [7.23, 9.688, 12.816], [8.411, 7.38, 7.947], [0.675, 9.673, 9.808], [9.036, 10.121, 10.973], [1.275, 2.779, 10.312], [0.404, 7.352, 8.343], [8.251, 6.157, 5.624], [1.647, 2.975, 7.422], [6.047, 0.08, 6.058], [3.893, 9.317, 11.184], [5.942, 1.275, 8.394], [6.685, 3.068, 11.427], [10.173, 9.781, 5.799], [5.48, 0.014, 9.292], [8.738, 3.546, 5.64], [4.093, 0.083, 10.13], [0.667, 8.96, 8.364], [5.098, 2.65, 11.642], [0.606, 10.395, 12.552], [3.616, 2.306, 13.686], [10.049, 4.438, 12.309], [1.961, 4.35, 20.116], [8.958, 4.344, 20.122], [0.209, 0.209, 19.825], [0.214, 6.934, 21.218], [5.302, 0.694, 16.537], [-0.001, 9.738, 15.651], [7.212, 5.46, 19.838], [0.121, 8.71, 17.332], [7.212, 0.21, 19.832], [5.464, 5.79, 21.649], [0.194, 2.931, 19.634], [3.71, 1.681, 21.217], [4.335, 9.425, 15.676], [1.959, 0.541, 21.635], [7.493, 3.952, 15.398], [5.458, 2.978, 21.602], [1.995, 9.247, 17.906], [1.969, 8.234, 21.581], [3.728, 8.183, 19.629], [0.206, 1.682, 21.217], [2.265, 6.97, 13.369], [3.719, 6.936, 21.217], [9.092, 4.18, 17.985], [8.965, 8.231, 21.595], [8.544, 6.024, 14.05], [1.965, 5.794, 21.641], [1.953, 2.981, 21.584], [5.465, 9.596, 20.113], [3.756, 8.392, 17.329], [8.961, 0.536, 21.642], [3.714, 0.21, 19.823], [5.469, 8.232, 21.592], [5.772, 9.105, 14.136], [8.962, 3.988, 13.928], [5.464, 4.345, 20.125], [2.843, 4.24, 15.403], [3.93, 5.199, 17.265], [2.042, 4.65, 17.94], [3.698, 5.935, 14.332], [5.456, 0.536, 21.64], [5.518, 9.562, 17.911], [5.113, 6.94, 17.745], [7.208, 1.682, 21.224], [10.422, 4.482, 15.308], [8.96, 9.595, 20.115], [3.853, 1.987, 16.323], [8.967, 5.788, 21.646], [3.718, 2.932, 19.636], [0.057, 6.866, 16.722], [3.716, 5.458, 19.832], [7.25, 3.683, 17.374], [5.998, 0.611, 14.703], [5.462, 4.199, 18.037], [5.342, 7.088, 13.86], [8.952, 2.979, 21.6], [7.206, 2.929, 19.639], [1.963, 9.6, 20.109], [8.77, 9.08, 17.928], [0.211, 5.457, 19.832], [7.03, 7.908, 17.603], [1.514, 1.864, 15.085], [0.178, 0.665, 14.345], [5.142, 5.162, 15.593], [9.18, 1.899, 14.209], [7.522, 6.097, 16.998], [0.227, 4.945, 17.149], [3.068, 6.832, 16.217], [0.208, 8.181, 19.632], [7.217, 6.936, 21.224], [6.9, 6.119, 15.077], [7.218, 8.18, 19.634], [7.474, 1.773, 15.063], [4.991, 1.1, 13.141], [6.962, 8.224, 15.576], [6.54, 7.991, 9.618], [6.893, 1.776, 16.957], [10.272, 6.474, 14.728]]}, "run_times": ["melt and quench of 2 cells with the learned potential PET-MAD, 64 runs (150 atoms): 2,123 to 4,184 s each on 4 vCPUs (AMD EPYC, Intel Xeon).", "r²SCAN relaxation, 127 runs (150 atoms): 63 to 584 s each on 16 vCPUs (AMD EPYC, Intel Xeon).", "HSE06 single point, 4 runs (150 atoms): 293 to 664 s each on 16 vCPUs (AMD EPYC)."]}